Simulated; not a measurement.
{"formula": "BaYCoMnO5", "space_group": "Cm", "property": "relaxed structure and formation energy", "method": {"name": "r²SCAN+U (U = 2.3 eV on Co and 1.7 eV on Mn)", "program": "dft", "known_error": "On oxides and halides with a U in our tests, it missed measured formation enthalpies by 0.03 eV per atom and volumes by 1% on average. Its competing phases and elements may have used any of our builds. Put on one zero, their energies agreed within 0.13 meV per atom in nine of ten, but about one magnetic run in fifty ended in another state."}, "notes": ["A learned potential took the relaxation's first steps, and DFT finished it. No distortion of lower symmetry was looked for, except any that an order of spins or orbitals brings, so the crystal may be unstable against one.", "The hull is built from a list of measured and predicted phases of these elements, in the same method. Most of those were relaxed by a learned potential and then loosely by DFT, which in a few left the potential's cell as it was.", "The energies of the metals with a U, and of O₂, F₂ and Cl₂, each have a shift that is fitted to measured formation enthalpies.", "The states at the Fermi level are averaged over about 0.1 eV.", "A label such as Ba1 counts that element's sites, in the structure's order.", "r²SCAN+U can choose the wrong magnetic order, or give one to a crystal that really has none.", "With a U, an order of the d orbitals can distort a crystal far more than it really does."], "caution": "Some of these results are doubtful; see the notes after them.", "values": {"formation_energy_eV_per_atom": -2.623, "energy_above_hull_meV_per_atom": 40, "band_gap_eV": 0.0, "states_at_fermi_level_per_eV_per_atom": 0.11, "unenhanced_sommerfeld_coefficient_mJ_per_K2_per_mol_of_atoms": 0.26, "density_g_per_cm3": 6.05, "volume_Å3_per_atom": 12.82, "magnetic_order": "ferrimagnetic", "kind_of_order_is_decided_in_this_method": false, "net_moment_μB_per_formula_unit": 1.55, "dimensions_of_bonding": 3, "is_polar": true, "nearest_neighbours_Å": {"Co–O": 1.96, "Mn–O": 1.98, "Y–O": 2.36, "Ba–O": 2.73}, "neighbours": {"Ba1 and Ba2": "12 O at 2.73 to 3.15 Å [BaO₁₂ cuboctahedron]", "Y1 and Y2": "8 O at 2.36 to 2.46 Å [YO₈ cube]", "Co": "5 O at 1.96 to 2.03 Å [CoO₅ square pyramid]", "Mn": "5 O (2 at 1.98, 2 at 1.99 and 1 at 2.00 Å) [MnO₅ square pyramid]", "O1, O3 and O7": "2 Mn at 1.98 to 1.99 Å (158 to 159° apart), 2 Y at 2.43 to 2.46 Å and 2 Ba at 3.11 to 3.15 Å", "O2, O4 and O5": "2 Co at 1.96 to 2.01 Å (156 to 159° apart), 2 Y at 2.36 to 2.38 Å and 2 Ba at 3.00 to 3.07 Å", "O6": "1 Mn at 2.00 Å, 1 Co at 2.03 Å (Mn–O–Co 179°) and 4 Ba at 2.73 to 2.79 Å"}, "shortest_distances_of_other_pairs_Å": {"Y–Co": 3.25, "Y–Mn": 3.31, "Ba–Co": 3.36, "Ba–Mn": 3.45, "Co–Mn": 3.57, "Ba–Y": 3.66, "Co–Co": 3.87, "Mn–Mn": 3.89, "Ba–Ba": 3.89, "Y–Y": 3.89}, "lowest_mixture_of_other_formulas": [{"formula": "BaYMnO4", "space_group": "Pnma", "share_of_atoms": 0.778, "formation_energy_eV_per_atom": -3.072, "structure_is_by_analogy": true}, {"formula": "CoO", "space_group": "P6_3mc", "share_of_atoms": 0.222, "formation_energy_eV_per_atom": -1.233, "structure_is_from": "the Materials Project"}], "energy_above_that_mixture_meV_per_atom": 40}, "structure": {"cell": {"a": 7.813, "b": 7.776, "c": 8.54, "beta": 117.19}, "sites": [["Ba", "2a", 0, 0, 0], ["Ba", "2a", 0.4988, 0, 0.0013], ["Y", "2a", 0.2388, 0, 0.4839], ["Y", "2a", 0.7374, 0, 0.4829], ["Co", "4b", 0.3759, 0.2511, 0.2551], ["Mn", "4b", 0.109, 0.25, 0.7244], ["O", "2a", 0.0855, 0, 0.6777], ["O", "2a", 0.3999, 0, 0.3078], ["O", "2a", 0.5855, 0, 0.6773], ["O", "2a", 0.9006, 0, 0.3085], ["O", "4b", 0.1467, 0.2501, 0.303], ["O", "4b", 0.2387, 0.2501, 0.988], ["O", "4b", 0.3341, 0.25, 0.6748]], "relaxed_in": "r²SCAN+U (U = 2.3 eV on Co and 1.7 eV on Mn)", "before_relaxation": {"source": "a calculated one from the Materials Project", "space_group": "Fmm2", "cell": {"a": 7.829, "b": 8.003, "c": 15.476}, "sites": [["Ba", "8b", 0.25, 0.25, 0], ["Y", "8b", 0.25, 0.25, 0.244], ["Co", "4a", 0, 0, 0.1228], ["Co", "4a", 0, 0, 0.6265], ["Mn", "4a", 0, 0, 0.3683], ["Mn", "4a", 0, 0, 0.858], ["O", "4a", 0, 0, 0.5], ["O", "4a", 0, 0, 0.9934], ["O", "8c", 0, 0.2394, 0.837], ["O", "8c", 0, 0.2422, 0.1521], ["O", "8d", 0.2343, 0, 0.6527], ["O", "8d", 0.2432, 0, 0.8335]]}}, "notes_on_the_results": {"notes": ["The crystal's structure is within 0.1 Å of space group P4mm.", "The crystal's relaxation began in space group Fmm2 with 18 atoms in the primitive cell, and didn't keep that symmetry.", "Through its 12 O, each Ba shares faces with 4 Ba, 2 Y, 4 Co and 4 Mn, and corners with 4 Ba and 8 Y. Through its 8 O, each Y shares faces with 2 Ba, edges with 4 Y, 4 Co and 4 Mn, and corners with 8 Ba. Through its 5 O, Co shares faces with 4 Ba, edges with 4 Y, and corners with 4 Co (Co–O–Co 156 to 159°) and 1 Mn. Through its 5 O, Mn shares faces with 4 Ba, edges with 4 Y, and corners with 1 Co and 4 Mn (Mn–O–Mn 158 to 159°).", "The formation energy is relative to bcc Ba, hcp Y (ferromagnetic in r²SCAN, unlike the real metal; the moments lower that metal by about 40 meV per Y atom), Co's fitted energy, Mn's fitted energy and O₂'s fitted energy.", "Another structure of this formula, one from the Materials Project in space group P4/nmm, lies 31 meV per atom below the crystal. That structure has a formation energy of −2.655 eV per atom and 12.8 Å³ per atom, and is listed with 18 atoms in its primitive cell. On its own mesh of k-points, that structure's gap is 1.9 eV in r²SCAN+U (a full calculation may find another magnetic order, and a gap that differs by about 1 eV).", "The CoO in the mixture lies 4 meV per atom below its usual form, which is in space group Fm-3m (COD 1533087).", "Occupations of the d shells' natural orbitals, out of 1 for each spin, with U = 2.3 eV on Co and 1.7 eV on Mn: Co, majority 1.00, 0.99 × 2, 0.98, 0.90 and minority 0.99 × 2, 0.18, 0.14, 0.08; Mn, majority 1.00, 0.99 × 2, 0.96, 0.64 and minority 0.19, 0.14, 0.08 × 2, 0.07.", "The electrons with a U may settle in several states, and this is the lowest that a search found in this cell. The orbitals with a U have less symmetry than the starting structure, and the atoms were free to follow.", "Its electrons could fill whole bands, but these overlap the next by at least 1.73 eV.", "The crystal comes out as a metal with its U, which suits insulators: a U favours moments, and an order of charges or orbitals that would open a gap can be missed."]}, "run_times": {"relaxation_and_ground_state": ["The learned potential PET-OMat, first guess at the structure, which DFT may not use (18 atoms): 10 s on 4 vCPUs (AMD EPYC).", "r²SCAN+U single point, 2 runs (18 atoms, 36 k-points, spin-polarised): 80 s to 3.4 min each on 4 vCPUs (AMD EPYC).", "r²SCAN+U search for the lowest filling of the orbitals, 3 runs (18 atoms, spin-polarised, light settings): from 3.4 min (18 k-points) to 11 min (12 k-points) on 4 vCPUs (AMD EPYC), summing to 25 min.", "r²SCAN+U relaxation, 7 runs (spin-polarised): from 5.2 min (18 atoms, 432 k-points, 4 steps) to 9.5 min (36 atoms, 100 k-points, 12 steps) on 16 vCPUs (AMD EPYC), summing to 49 min.", "r²SCAN+U single point, 21 runs (spin-polarised): from 15 s (18 atoms, 36 k-points, light settings) to 6.9 min (36 atoms, 60 k-points, light settings) on 16 vCPUs (AMD EPYC), summing to 38 min.", "r²SCAN+U single point with band energies (18 atoms, 432 k-points, bands at 484 k-points, spin-polarised): 2.6 min on 16 vCPUs (AMD EPYC).", "Together these used 26 vCPU-hours."]}}